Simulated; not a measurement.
{"formula": "La5Co2B6", "space_group": "R-3m", "property": "plasma frequency and Fermi velocity", "method": {"name": "r²SCAN", "program": "The DFT code and BoltzTraP2 26.3.1", "known_error": "In our tests on 28 metals, its plasma frequencies missed the measured ones by 13% in the median and were mostly too high, most of all in the magnets Fe and FeSn, at 1.7 and 2.6 times the measured."}, "notes": ["BoltzTraP2 interpolated the bands from 663 irreducible k-points. The sums over the Fermi surface are at 300 K, without spin–orbit coupling. The plasma frequency is Drude's, unscreened. All electrons are taken to have one mean free path λ, which isn't calculated. Correlations that make electrons heavier are left out.", "The remaining notes are on the crystal's structure and ground state.", "r²SCAN puts the magnetic metals Cr, Fe and Co too low in energy beside many of their compounds, so one that has been made can seem unstable, most of all where that element is among its competing phases."], "values": {"plasma_frequency_eV": 2.34, "rms_fermi_velocity_1e5_m_per_s": 2.91, "resistivity_times_mean_free_path_1e-16_ohm_m2": 27.7, "lowest_plasma_frequency_eV": 1.44, "highest_plasma_frequency_eV": 2.67, "resistivity_times_mean_free_path_along_best_axis_1e-16_ohm_m2": 21.4, "resistivity_times_mean_free_path_along_worst_axis_1e-16_ohm_m2": 67.3}, "structure": {"cell": {"a": 5.44, "c": 25.928}, "sites": [["La", "3a", 0, 0, 0], ["La", "6c", 0, 0, 0.2488], ["La", "6c", 0, 0, 0.4187], ["Co", "6c", 0, 0, 0.1245], ["B", "18g", 0.3334, 0, 0.5]], "relaxed_in": "r²SCAN", "starting_structure": "a calculated one, made by putting other elements into a structure from the Materials Project or the Crystallography Open Database and relaxing it with the learned potential PET-OMat"}, "ground_state": {"method": "r²SCAN", "program": "dft", "energy_above_hull_meV_per_atom": 16, "magnetic_order": "none"}, "notes_on_the_results": {"notes": ["The plasma frequency is 2.67 eV in the ab plane and 1.44 along c, with a root mean square of 2.34. On their own k-mesh, these sums have 0.42 states per eV and atom at the Fermi level.", "The resistivity times λ is 21.4 × 10⁻¹⁶ Ω m² in the ab plane and 67.3 along c, with a harmonic mean of 27.7."]}, "run_times": {"this_property": ["r²SCAN single point with band energies (13 atoms, 196 k-points, bands at 48 k-points): 18 s on 4 vCPUs (AMD EPYC).", "r²SCAN single point with band energies, 6 runs (13 atoms, 196 k-points): from 9 s (bands at 98 k-points) to 27 s (bands at 663 k-points) on 16 vCPUs (AMD EPYC), summing to 2.1 min.", "BoltzTraP2, band interpolation and Boltzmann transport, 4 runs (13 atoms, 5 bands): from 3 s (98 irreducible k-points) to 4 s (663 irreducible k-points) on 4 vCPUs (AMD EPYC), summing to 14 s.", "Together these used 35 vCPU-minutes."]}}